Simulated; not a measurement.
{"material": "amorphous Al₂₅Zn₉Te₆₆ oxide", "family": "optical oxide films and glasses", "design": {"base": "Te", "second": "Zn", "second_percent": 9, "third": "Al", "third_percent": 25, "fourth": null, "fourth_percent": 0}, "nominal_atomic_percent": {"Al": 8.98, "O": 64.09, "Te": 23.7, "Zn": 3.23}, "method": "The learned potential PET-MAD-S 1.6 cooled 6 melts of about 101 atoms (starting temperature 3000 to 3600 K) at 67 to 80 K/ps, with its pressure corrected to DFT's, to 45% of their starting temperature, and then to 300 K in a few ps. r²SCAN+rVV10 then relaxed each glass's atoms and volume at 0 K. Springs kept the hot anions from pairing. So fast a quench leaves more disorder than a real glass has, and the composition may really crystallise or unmix. VASP then calculated the cells in r²SCAN+rVV10 at one k-point, without spin. A cell counts as relaxed if no force is over 0.15 eV/Å. A learned potential proposes how the ions follow a strain or a field, and directions in which it slides are pinned. That can leave one cell's modulus a fifth too high. The moduli are Voigt's averages, an upper bound. Neighbours are counted within 1.32 times the cation's usual distance to its three nearest anions, and their means are over the cations. The mean bond length averages each kind of bond's median. The formation energy is from the elements' crystals and molecules, whose runs had their own cutoff and k-meshes, with no correction. The electrons' responses are plain r²SCAN's. The spectrum is of independent electrons on a finer mesh, with the empty bands raised by HSE06's shift. Tauc's line is fitted where α is 30,000 to 200,000 per cm, and no gap is given where it ends well below the cells' lowest transitions. The index is at 633 nm, from ε∞ in a finite field, with that spectrum's dispersion.", "check_against_measurements": {"summary": "Against measurements on dense films and bulk glasses of oxides and oxynitrides, this method's mean error, and its root-mean-square error in a change, were: density 1% low and 5% (45 cases); Young's modulus 18% low and 21% (29 cases); index 1% high and 3% (34 cases); dielectric constant κ 3% low and 37% (76 cases); Tauc gap 13% low and 23% (31 cases, and 1 with no value). Over amorphous materials of all sorts, they were 1% high and 2% for 50 bond lengths, and 1% high and 13% for 53 coordination numbers. No formation energy or thermal conductivity was compared.", "properties": {"density": {"bar": "met", "least_change_taken_as_resolved": "12%"}, "Young's modulus": {"bar": "missed, with an error in a change of 21% (23% among films), against a bar of 11% and 64% for predicting no change", "least_change_taken_as_resolved": "26%"}, "refractive index": {"bar": "missed, with an error in a change of 4.1% among films, against a bar of 3.5% and 19% for predicting no change", "least_change_taken_as_resolved": "7%"}, "dielectric constant κ": {"bar": "missed, with an error in a change of 37% (45% among films), against a bar of 15% and 90% for predicting no change", "least_change_taken_as_resolved": "57%"}, "Tauc gap": {"bar": "missed, with an error in a change of 23%, against a bar of 9% and 39% for predicting no change", "least_change_taken_as_resolved": "26%"}, "mean bond length": {"bar": "missed, with an error in a change of 2.7% among films, against a bar of 2% and 22% for predicting no change", "least_change_taken_as_resolved": "4%"}, "mean coordination number": {"bar": "missed, with an error in a change of 13% (15% among films), against a bar of 10% and 69% for predicting no change", "least_change_taken_as_resolved": "17%"}}}, "density_g_per_cm3": {"mean": 5.023, "standard_error": 0.026, "cells": 6}, "youngs_modulus_gpa": {"mean": 51.597, "standard_error": 1.621, "cells": 6}, "refractive_index": {"mean": 2.032, "standard_error": 0.003, "cells": 4}, "static_dielectric_constant": {"mean": 16.105, "standard_error": 0.757, "cells": 4}, "tauc_gap_ev": {"mean": 3.722, "standard_error": 0.061, "cells": 4}, "mean_coordination": {"mean": 4.037, "standard_error": 0.052, "cells": 6}, "mean_bond_length_angstrom": {"mean": 1.9, "standard_error": 0.003, "cells": 6}, "formation_energy_ev_per_atom": {"mean": -1.597, "standard_error": 0.016, "cells": 6}, "reuss_lower_bound_on_youngs_modulus_gpa": 43.902, "neighbours": {"Al": {"O": {"number": 4.593, "median_distance_angstrom": 1.799}}, "O": {"Al": {"number": 0.638, "median_distance_angstrom": 1.799}, "Te": {"number": 1.38, "median_distance_angstrom": 1.927}, "Zn": {"number": 0.244, "median_distance_angstrom": 2.01}}, "Te": {"O": {"number": 3.729, "median_distance_angstrom": 1.927}}, "Zn": {"O": {"number": 4.75, "median_distance_angstrom": 2.01}}}, "spectrum": {"note": "Near and below the gap it includes the defect states that so fast a quench leaves.", "photon_energy_ev": [2.7, 3.2, 3.7, 4.2, 4.7, 5.2, 5.7, 6.2, 6.7], "epsilon_2": [0.0, 0.0, 0.036, 0.352, 1.221, 2.47, 3.644, 4.522, 4.742]}, "notes_on_the_results": {"remarks": ["HSE06's highest filled and lowest empty levels at Γ, which may be a defect's, lie 3.43, 3.89, 4.01, 3.67 eV apart in the cells. It puts the six levels on each side of the gap 0.91 eV further apart, on average, than r²SCAN does.", "Tauc's line is fitted to the cells' mean r²SCAN spectrum of independent electrons, raised by that much, where α is 30,000 to 200,000 cm⁻¹. α first reaches 10,000 cm⁻¹ at 4.00 eV and 100,000 cm⁻¹ at 4.65 eV.", "The cells' own indices are 2.031, 2.040, 2.028, 2.031, and those cells' mean density is 5.055 g/cm³."]}, "run_times": ["melt and quench on the learned potential PET-MAD-S 1.6 (with VASP's single points, to correct its pressure), 6 runs (98 to 103 atoms): 4,804 to 7,958 s each on 4 vCPUs (AMD EPYC, Intel Xeon).", "r²SCAN+rVV10 relaxation in VASP, 6 runs (98 to 103 atoms): 884 to 2,756 s each on 16 vCPUs (AMD EPYC, Intel Xeon).", "r²SCAN response to a field in VASP, 4 runs (98 to 103 atoms): 716 to 1,842 s each on 16 vCPUs (AMD EPYC, Intel Xeon).", "r²SCAN+rVV10 force constants in VASP, 4 runs (98 to 103 atoms): 940 to 1,169 s each on 16 vCPUs (AMD EPYC, Intel Xeon).", "r²SCAN+rVV10 elastic constants in VASP, 6 runs (98 to 103 atoms): 1,829 to 2,573 s each on 16 vCPUs (AMD EPYC, Intel Xeon).", "HSE06 levels in VASP, 4 runs (98 to 103 atoms): 194 to 229 s each on 16 vCPUs (AMD EPYC).", "r²SCAN optical spectrum in VASP, 4 runs (98 to 103 atoms): 561 to 798 s each on 16 vCPUs (AMD EPYC, Intel Xeon)."]}